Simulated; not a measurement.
{"formula": "Sr2MgNpS5", "space_group": "Cmc2_1", "property": "relaxed structure and formation energy", "method": {"name": "r²SCAN", "program": "dft", "known_error": "On compounds of Pa to Cm in our tests, with or without rVV10, it missed over 50 measured formation enthalpies by 0.07 to 0.08 eV per atom and 147 volumes by 2.2% on average."}, "notes": ["A learned potential took the relaxation's first steps, and DFT finished it. No distortion of lower symmetry was looked for, except any that an order of spins or orbitals brings, so the crystal may be unstable against one.", "The values with spin–orbit coupling rest on a further run, with no atom moved and the spins started along c. All the others leave it out. With Pa to Cm we haven't tested the coupling's effect on the formation energy against measurement, and it can differ much between functionals and between programs.", "The hull is built from a list of measured and predicted phases of these elements, in the same method. Most of those were relaxed by a learned potential and then loosely by DFT, which in a few left the potential's cell as it was.", "In our tests the cohesive energies of Th to Cm missed by up to 1 eV per atom.", "A label such as Sr1 counts that element's sites, in the structure's order.", "Our list of phases has no other structure of this formula, so none was compared.", "A partly filled 5f shell has several states in r²SCAN, and a calculation can end in one that is up to 0.1 eV per atom above the lowest, with another gap and another ranking of the magnetic orders.", "The moments on neptunium are the spins alone, without the orbital moment, which opposes the spin and is usually as large or larger. The real moments on neptunium, and their order, may be quite different, or they may vanish.", "Neptunium has no stable isotope, so this crystal is radioactive.", "With spin–orbit coupling a gap in r²SCAN is usually too narrow, so it needn't be nearer the real one than the gap without.", "r²SCAN can choose the wrong magnetic order, or give one to a crystal that really has none."], "caution": "Some of these results are doubtful; see the notes after them.", "values": {"formation_energy_eV_per_atom": -2.074, "energy_above_hull_meV_per_atom": 31, "cohesive_energy_eV_per_atom": 4.79, "band_gap_eV": 1.36, "gap_is_direct": false, "least_direct_gap_eV": 1.45, "density_g_per_cm3": 4.51, "volume_Å3_per_atom": 24.43, "magnetic_order": "antiferromagnetic", "kind_of_order_is_decided_in_this_method": true, "net_moment_μB_per_formula_unit": 0.0, "formation_energy_with_spin_orbit_eV_per_atom": -2.071, "band_gap_with_spin_orbit_eV": 1.14, "dimensions_of_bonding": 3, "is_polar": true, "nearest_neighbours_Å": {"Mg–S": 2.38, "Np–S": 2.68, "Sr–S": 2.95}, "neighbours": {"Sr1": "8 S at 2.95 to 3.49 Å", "Sr2": "8 S at 2.96 to 3.36 Å", "Mg": "5 S (4 at 2.38 to 2.63 and 1 at 3.16 Å) [distorted MgS₅ trigonal bipyramid]", "Np": "6 S (2 at 2.68, 2 at 2.71 and 2 at 2.74 Å) [NpS₆ octahedron, angles 83 to 98°]", "S1": "2 Mg at 2.43 Å (115° apart), 1 Np at 2.68 Å and 2 Sr at 3.25 and 3.36 Å", "S2": "2 Np at 2.74 Å (97° apart) and 3 Sr (1 at 3.05 and 2 at 3.16 Å)", "S3": "2 Np at 2.71 Å (98° apart), 3 Sr (1 at 3.15 and 2 at 3.49 Å) and 1 Mg at 3.16 Å", "S4": "1 Mg at 2.63 Å, 1 Np at 2.68 Å and 4 Sr (2 at 3.14 and 2 at 3.24 Å)", "S5": "1 Mg at 2.38 Å and 4 Sr (2 at 2.95 and 2 at 2.96 Å)"}, "shortest_distances_of_other_pairs_Å": {"Sr–Mg": 3.83, "Mg–Np": 3.9, "Sr–Np": 3.93}, "lowest_mixture_of_other_formulas": [{"formula": "SrNp2S5", "space_group": "P2_1/c", "share_of_atoms": 0.444, "formation_energy_eV_per_atom": -2.049, "structure_is_by_analogy": true}, {"formula": "SrS", "space_group": "Fm-3m", "share_of_atoms": 0.333, "formation_energy_eV_per_atom": -2.464, "structure_is_from": "the Materials Project"}, {"formula": "MgS", "space_group": "Fm-3m", "share_of_atoms": 0.222, "formation_energy_eV_per_atom": -1.677, "structure_is_from": "the Materials Project"}], "energy_above_that_mixture_meV_per_atom": 31}, "structure": {"cell": {"a": 4.091, "b": 17.038, "c": 12.618}, "sites": [["Sr", "4a", 0, 0.1036, 0], ["Sr", "4a", 0, 0.1272, 0.3853], ["Mg", "4a", 0, 0.4782, 0.2259], ["Np", "4a", 0, 0.2131, 0.6746], ["S", "4a", 0, 0.0587, 0.6353], ["S", "4a", 0, 0.2809, 0.0307], ["S", "4a", 0, 0.3044, 0.314], ["S", "4a", 0, 0.3701, 0.6858], ["S", "4a", 0, 0.4971, 0.9114]], "relaxed_in": "r²SCAN", "before_relaxation": {"source": "a calculated one from the Alexandria database", "space_group": "Cmc2_1", "cell": {"a": 4.099, "b": 16.952, "c": 12.713}, "sites": [["Sr", "4a", 0, 0.1012, 0], ["Sr", "4a", 0, 0.1284, 0.3772], ["Mg", "4a", 0, 0.4703, 0.2238], ["Np", "4a", 0, 0.2139, 0.6661], ["S", "4a", 0, 0.0589, 0.6273], ["S", "4a", 0, 0.2798, 0.0255], ["S", "4a", 0, 0.3059, 0.3015], ["S", "4a", 0, 0.371, 0.6821], ["S", "4a", 0, 0.4968, 0.9067]]}}, "notes_on_the_results": {"notes": ["Through its 8 S, Sr1 shares faces with 3 Sr, edges with 3 Sr, 4 Mg and 3 Np, and corners with 4 Sr and 3 Np. Through its 8 S, Sr2 shares faces with 3 Sr and 1 Np, edges with 3 Sr, 2 Mg and 2 Np, and corners with 4 Sr, 3 Mg and 2 Np. Through its 5 S, Mg shares edges with 6 Sr and 2 Np, and corners with 3 Sr, 2 Mg (Mg–S–Mg 115°) and 1 Np. Through its 6 S, Np shares a face with 1 Sr, edges with 5 Sr, 2 Mg and 2 Np, and corners with 5 Sr and 1 Mg.", "The formation energy is relative to fcc Sr (ferromagnetic in r²SCAN, unlike the real metal; the moments lower that metal by about 8 meV per Sr atom), hcp Mg, α-Np and orthorhombic S₈.", "Its gap is called direct or indirect in the zone of the magnetic cell, which is twice as large as the crystal's primitive cell and folds its bands. r²SCAN puts the filled 5f levels of neptunium too high and the empty ones too low, so the real gap may be much wider than r²SCAN's.", "Its band edges weren't searched for again with spin–orbit coupling, so its gap with that may be too wide."]}, "run_times": {"relaxation_and_ground_state": ["The learned potential PET-OMat, first guess at the structure, which DFT may not use (18 atoms): 11 s on 4 vCPUs (AMD EPYC).", "r²SCAN single point, 5 runs (18 atoms): from 40 s (24 k-points, light settings) to 2.8 min (48 k-points, spin-polarised, light settings) on 4 vCPUs (Intel Xeon), summing to 9.7 min.", "r²SCAN single point, 8 runs (spin-polarised): from 38 s (36 atoms, 24 k-points, light settings) to 17 min (36 atoms, 48 k-points) on 16 vCPUs (Intel Xeon), summing to 28 min.", "r²SCAN relaxation, 2 runs (spin-polarised): 6.6 min (36 atoms, 12 k-points, 8 steps) and 6.9 min (18 atoms, 81 k-points, 10 steps) on 16 vCPUs (Intel Xeon).", "r²SCAN single point with band energies, 4 runs (36 atoms, spin-polarised): from 6.2 min (8 k-points, bands at 14 k-points) to 50 min (48 k-points, bands at 55 k-points) on 16 vCPUs (Intel Xeon), summing to 2.0 h.", "r²SCAN+SOC single point with band energies (36 atoms, 8 k-points, bands at 14 k-points): 9.8 min on 16 vCPUs (AMD EPYC).", "Together these used 46 vCPU-hours."]}}